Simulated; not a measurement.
{"formula": "Cs2NaGaCl6", "space_group": "P-3m1", "property": "relaxed structure and formation energy", "method": {"name": "r²SCAN+rVV10", "program": "dft"}, "notes": ["A learned potential took the relaxation's first steps, and DFT finished it. No distortion of lower symmetry was looked for, except any that an order of spins or orbitals brings, so the crystal may be unstable against one.", "The hull is built from a list of measured and predicted phases of these elements, in the same method. Most of those were relaxed by a learned potential and then loosely by DFT, which in a few left the potential's cell as it was.", "The formation energy is relative to bcc Cs, bcc Na, α-Ga and Cl₂ molecules.", "The gap of a halide in r²SCAN+rVV10 is typically 25 to 35% too narrow, by our tests."], "structure": {"cell": {"a": 7.149, "c": 6.375}, "sites": [["Cs", "2d", "1/3", "2/3", 0.2546], ["Na", "1a", 0, 0, 0], ["Ga", "1b", 0, 0, 0.5], ["Cl", "6i", 0.1586, 0.8414, 0.714]], "relaxed_in": "r²SCAN+rVV10", "before_relaxation": {"source": "a calculated one from the Alexandria database", "space_group": "P-3m1", "cell": {"a": 7.446, "c": 6.735}, "sites": [["Cs", "2d", "1/3", "2/3", 0.296], ["Na", "1a", 0, 0, 0], ["Ga", "1b", 0, 0, 0.5], ["Cl", "6i", 0.1525, 0.8475, 0.7089]]}}, "values": {"formation_energy_eV_per_atom": -1.984, "energy_above_hull_meV_per_atom": 21, "cohesive_energy_eV_per_atom": 3.34, "band_gap_eV": 3.89, "gap_is_direct": true, "least_direct_gap_eV": 3.89, "density_g_per_cm3": 3.36, "volume_Å3_per_atom": 28.22, "magnetic_order": "none", "dimensions_of_bonding": 3, "is_polar": false, "nearest_neighbours_Å": {"Ga–Cl": 2.39, "Na–Cl": 2.68, "Cs–Cl": 3.58}, "neighbours": {"Cs": "12 Cl (6 at 3.58, 3 at 3.64 and 3 at 4.07 Å) [CsCl₁₂ anticuboctahedron]", "Na": "6 Cl at 2.68 Å [NaCl₆ octahedron, angles 79 to 101°]", "Ga": "6 Cl at 2.39 Å [GaCl₆ octahedron]", "Cl": "1 Ga at 2.39 Å, 1 Na at 2.68 Å and 4 Cs (2 at 3.58, 1 at 3.64 and 1 at 4.07 Å)"}, "shortest_distances_of_other_pairs_Å": {"Na–Ga": 3.19}, "lowest_mixture_of_other_formulas": [{"formula": "CsGaCl4", "space_group": "Pnma", "share_of_atoms": 0.6, "formation_energy_eV_per_atom": -1.846, "structure_is_from": "the Materials Project"}, {"formula": "CsCl", "space_group": "Pm-3m", "share_of_atoms": 0.2, "formation_energy_eV_per_atom": -2.341, "structure_is_from": "the Materials Project"}, {"formula": "NaCl", "space_group": "Fm-3m", "share_of_atoms": 0.2, "formation_energy_eV_per_atom": -2.147, "structure_is_from": "the Materials Project"}], "energy_above_that_mixture_meV_per_atom": 21}, "notes_on_the_results": {"notes": ["Through its 6 Cl, Na shares faces with 2 Ga. Through its 6 Cl, Ga shares faces with 2 Na. That count leaves out Cs.", "Another structure of this formula, one from the Materials Project in space group Fm-3m, lies 15 meV per atom below the crystal. That structure has a formation energy of −1.999 eV per atom and 26.9 Å³ per atom, and is listed with 10 atoms in its primitive cell. On its own mesh of k-points, that structure's gap is 3.4 eV in r²SCAN+rVV10.", "No moments survive from a start with parallel spins.", "The band gap is direct, at Γ."], "on_the_method": {"known_error": "On compounds with a large volume per atom in our tests, it missed measured formation enthalpies by 0.06 eV per atom and volumes by 1.7% on average. Its competing phases and elements may have used any of our builds. Put on one zero, their energies agreed within 0.13 meV per atom in nine of ten, but about one magnetic run in fifty ended in another state."}}, "run_times": {"relaxation_and_ground_state": ["The learned potential PET-MAD, first guess at the structure, which DFT may not use (10 atoms): 7 s on 4 vCPUs (AMD EPYC).", "r²SCAN+rVV10 single point, 2 runs (10 atoms): 15 s (162 k-points) and 19 s (48 k-points, spin-polarised) on 4 vCPUs (Intel Xeon).", "r²SCAN+rVV10 relaxation (10 atoms, 48 k-points, 6 steps): 24 s on 4 vCPUs (Intel Xeon).", "r²SCAN+rVV10 single point with band energies, 2 runs (10 atoms, 48 k-points): 8 s (bands at 3 k-points) and 18 s (bands at 39 k-points) on 4 vCPUs (Intel Xeon).", "Together these used 6.1 vCPU-minutes."]}}